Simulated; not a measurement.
{"formula": "C4H10CuIN2", "space_group": "C2/m", "property": "Seebeck coefficient against doping and temperature", "of": {"carriers": "holes"}, "method": {"name": "Boltzmann equation at a constant relaxation time, on HSE06's bands with spin–orbit coupling", "program": "The DFT code and BoltzTraP2 26.3.1", "known_error": "In our only tests with gaps over 1 eV in r²SCAN, on three oxides and TiCoSb, whose gaps reach 2.2 eV, it fell short of all 14 measured coefficients, typically by a third. Our tests had bands that were fitted to HSE06's levels at fewer k-points."}, "notes": ["Each mass is that of one parabolic band with as many holes and the same conductivity or Seebeck coefficient.", "While one sign of carrier conducts, the coefficient depends on how the relaxation time changes with energy, and not on its length. The second set of values has scattering in proportion to the density of states, which in doped crystals missed measurements by more, nearly always falling short, and sometimes had the wrong sign.", "The highest power factor is sought among the dopings of 10¹⁷ to 10²¹ per cm³ that give the coefficient the carriers' own sign, and leave the Fermi level within 0.5 eV of the gap.", "Doping only moves the Fermi level in the static crystal's bands, which is crude at 10²¹ per cm³. Phonon drag and polarons are left out, and whether the crystal can be so doped or so heated isn't calculated.", "The remaining notes are on the crystal's structure and ground state.", "r²SCAN binds monovalent Cu in halides too weakly against divalent Cu and the metal, by 0.3 to 0.5 eV for each Cu atom in our tests against measurement. So it makes the real CuCl, CuBr and CuI unstable, and halides with less Cu too stable.", "r²SCAN+rVV10 puts Cu's and Ag's filled d levels too high, so such a compound's gap is typically 0.6 to 1.1 eV too narrow, and can close."], "caution": "Some of these results are doubtful; see the notes after them.", "structure": {"cell": {"a": 9.964, "b": 12.079, "c": 6.693, "beta": 120.22}, "sites": [["N", "8j", 0.1731, 0.1405, 0.4323], ["H", "8j", 0.028, 0.2346, 0.7681], ["H", "8j", 0.1003, 0.419, 0.3502], ["H", "8j", 0.1208, 0.25, 0.1645], ["H", "8j", 0.1302, 0.3448, 0.5964], ["H", "8j", 0.1481, 0.1277, 0.5612], ["Cu", "4i", 0.0873, 0, 0.2197], ["C", "8j", 0.0977, 0.2432, 0.3075], ["C", "8j", 0.157, 0.3465, 0.4568], ["I", "4i", 0.2163, 0, 0.9607]], "relaxed_in": "r²SCAN+rVV10", "starting_structure": "a measured one from the Crystallography Open Database"}, "values": {"net_doping_per_cm3": [1e+18, 1e+19, 1e+20, 1e+21], "seebeck_coefficient_microvolt_per_K": {"300 K": [666, 467, 270, 80], "600 K": [717, 518, 320, 118], "900 K": [744, 545, 346, 145]}, "seebeck_coefficient_with_scattering_by_density_of_states_microvolt_per_K": {"300 K": [636, 438, 243, 57], "600 K": [692, 494, 295, 93], "900 K": [724, 525, 327, 125]}, "seebeck_coefficient_by_axis_microvolt_per_K": {"best conducting": {"300 K": [662, 464, 266, 72], "600 K": [708, 510, 311, 106], "900 K": [732, 534, 335, 131]}, "second": {"300 K": [670, 472, 275, 88], "600 K": [726, 527, 329, 129], "900 K": [754, 556, 357, 157]}, "third": {"300 K": [669, 471, 278, 126], "600 K": [756, 558, 360, 166], "900 K": [780, 582, 383, 182]}}, "conductivity_over_relaxation_time_1e18_per_ohm_m_s": {"300 K": [0.011, 0.11, 1.1, 9.4], "600 K": [0.0083, 0.083, 0.81, 6.7], "900 K": [0.0058, 0.058, 0.57, 4.8]}, "conductivity_over_relaxation_time_by_axis_1e18_per_ohm_m_s": {"best conducting": {"300 K": [0.019, 0.19, 1.9, 16], "600 K": [0.014, 0.14, 1.3, 11], "900 K": [0.0091, 0.091, 0.89, 7.2]}, "second": {"300 K": [0.013, 0.13, 1.3, 12], "600 K": [0.011, 0.11, 1.0, 9.0], "900 K": [0.0078, 0.078, 0.77, 6.6]}, "third": {"300 K": [0.00076, 0.0076, 0.074, 0.72], "600 K": [0.0007, 0.007, 0.07, 0.68], "900 K": [0.00059, 0.0059, 0.059, 0.55]}}, "fermi_level_below_the_valence_band_top_eV": {"300 K": [-0.14, -0.08, -0.02, 0.08], "600 K": [-0.33, -0.22, -0.09, 0.05], "900 K": [-0.55, -0.37, -0.19, 0.01]}, "conductivity_mass_in_electron_masses": {"300 K": [2.6, 2.6, 2.6, 3.0], "600 K": [3.4, 3.4, 3.5, 4.2], "900 K": [4.8, 4.8, 4.9, 5.9]}, "seebeck_mass_in_electron_masses": {"300 K": [3.8, 3.8, 3.7, 2.8], "600 K": [2.8, 2.8, 2.8, 2.2], "900 K": [2.3, 2.3, 2.3, 1.9]}, "highest_power_factor_over_relaxation_time_1e10_W_per_m_K2_s": {"300 K": 10, "600 K": 12, "900 K": 11}, "doping_at_that_power_factor_per_cm3": {"300 K": 3e+20, "600 K": 4e+20, "900 K": 5e+20}, "seebeck_coefficient_at_that_power_factor_microvolt_per_K": {"300 K": 173, "600 K": 193, "900 K": 199}, "gap_of_these_bands_eV": 3.86}, "ground_state": {"method": "r²SCAN+rVV10", "program": "dft", "energy_above_hull_meV_per_atom": 132, "magnetic_order": "none"}, "notes_on_the_results": {"notes": ["HSE06's levels were calculated at every k-point. A rough fit to them, from r²SCAN's bands, served only to choose the first of those k-points.", "The bands have a gap of 3.86 eV, against a gap of 2.47 eV in r²SCAN with spin–orbit coupling.", "Within 0.3 eV of their top, the valence bands have maxima at Γ (one valley) and at Γ (one valley, 0.26 eV lower).", "The sums count the calculated bands' states within 1.2 eV of the band edges, with BoltzTraP2's limit on the Fermi function's argument (fd._FD_XMAX) set to 60. For the second set, our script finds the mean squared velocity at each energy in bins of 0.005 meV, on up to eight randomly shifted k-meshes.", "BoltzTraP2 interpolated the bands from 201 k-points that symmetry leaves distinct, and misses further points near the edges by about 1 meV. As a check, the sums were repeated with those further points in the interpolation, with other random shifts. That changes the given tables of Seebeck coefficients and conductivities by 1% or less, with a coefficient's size taken as at least 86 μV/K and at most 500.", "The values without an axis are for grains of all orientations side by side. In so low a symmetry the axes are the conductivity's principal ones, which are found anew at each doping and temperature. It can conduct under 5% as well along the third as it does at best, so the coefficient there is of little use.", "The remaining notes are on the crystal's structure and ground state.", "Its volume ends 6% smaller than in the measured structure from which it began. The calculation leaves out thermal and zero-point expansion."]}, "run_times": {"this_property": ["r²SCAN single point (36 atoms, 36 k-points): 15 s on 4 vCPUs (AMD EPYC).", "r²SCAN single point (36 atoms, 120 k-points): 12 s on 16 vCPUs (AMD EPYC).", "r²SCAN single point with band energies, 2 runs (36 atoms, 36 k-points): 7 s (bands at 5 k-points) and 11 s (bands at 76 k-points) on 16 vCPUs (AMD EPYC).", "r²SCAN+SOC single point with band energies, 6 runs (36 atoms, 36 k-points): from 16 s (bands at 6 k-points) to 44 s (bands at 67 k-points) on 16 vCPUs (AMD EPYC), summing to 2.9 min.", "Gaussian-process model of a hybrid's correction to the bands, 4 runs: 1 to 3 s each on 4 vCPUs (Intel Xeon), summing to 7 s.", "HSE06+SOC single point with band energies, 3 runs (36 atoms, 12 k-points, light settings): from 1.8 min (bands at 12 k-points) to 2.6 min (bands at 18 k-points) on 16 vCPUs (AMD EPYC), summing to 6.3 min.", "HSE06+SOC single point with band energies, 4 runs (36 atoms, 12 k-points, light settings): from 8.9 min (bands at 12 k-points) to 37 min (bands at 79 k-points) on 16 vCPUs (Intel Xeon), summing to 1.8 h.", "BoltzTraP2, band interpolation and Boltzmann transport, 2 runs (36 atoms, 9 bands): 17 s (201 irreducible k-points) and 20 s (233 irreducible k-points) on 4 vCPUs (AMD EPYC).", "BoltzTraP2, band interpolation and search for valleys (36 atoms, 9 bands, 201 irreducible k-points): 3 s on 4 vCPUs (AMD EPYC).", "Together these used 32 vCPU-hours."]}}